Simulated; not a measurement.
{"formula": "Sc6Bi2SbSe3", "space_group": "C2/m", "property": "relaxed structure and formation energy", "method": {"name": "r²SCAN", "program": "dft", "known_error": "On compounds other than oxides and halides in our tests, it missed measured formation enthalpies by 0.06 eV per atom and volumes by 1.6% on average. Its competing phases and elements may have used any of our builds. Put on one zero, their energies agreed within 0.13 meV per atom in nine of ten, but about one magnetic run in fifty ended in another state."}, "notes": ["A learned potential took the relaxation's first steps, and DFT finished it. No distortion of lower symmetry was looked for, except any that an order of spins or orbitals brings, so the crystal may be unstable against one.", "The values with spin–orbit coupling rest on a further run, with no atom moved. All the others leave it out.", "The hull is built from a list of measured and predicted phases of these elements, in the same method. Most of those were relaxed by a learned potential and then loosely by DFT, which in a few left the potential's cell as it was.", "In our tests the cohesive energies of 22 transition metals missed by 0.4 eV per atom on average, and a compound carries its elements' errors in proportion.", "Without spin–orbit coupling, which lowers free atoms of Tl, Pb, Bi and Po, the cohesive energy is too high.", "The states at the Fermi level are averaged over about 0.1 eV.", "A label such as Sc1 counts that element's sites, in the structure's order.", "Our list of phases has no other structure of this formula, so none was compared."], "structure": {"cell": {"a": 17.67, "b": 4.022, "c": 8.122, "beta": 104.06}, "sites": [["Sc", "4i", 0.1606, 0, 0.5983], ["Sc", "4i", 0.169, 0, 0.0696], ["Sc", "4i", 0.4948, 0, 0.2548], ["Bi", "4i", 0.3329, 0, 0.6646], ["Sb", "2a", 0, 0, 0], ["Se", "2c", 0, 0, 0.5], ["Se", "4i", 0.3326, 0, 0.165]], "relaxed_in": "r²SCAN", "before_relaxation": {"source": "a calculated one from the Alexandria database", "space_group": "C2/m", "cell": {"a": 17.767, "b": 4.018, "c": 8.16, "beta": 104.64}, "sites": [["Sc", "4i", 0.1592, 0, 0.6003], ["Sc", "4i", 0.1697, 0, 0.068], ["Sc", "4i", 0.4939, 0, 0.2564], ["Bi", "4i", 0.3326, 0, 0.664], ["Sb", "2a", 0, 0, 0], ["Se", "2c", 0, 0, 0.5], ["Se", "4i", 0.3326, 0, 0.1647]]}}, "values": {"formation_energy_eV_per_atom": -1.345, "energy_above_hull_meV_per_atom": 49, "cohesive_energy_eV_per_atom": 4.58, "band_gap_eV": 0.0, "states_at_fermi_level_per_eV_per_atom": 0.51, "unenhanced_sommerfeld_coefficient_mJ_per_K2_per_mol_of_atoms": 1.21, "density_g_per_cm3": 6.21, "volume_Å3_per_atom": 23.33, "magnetic_order": "none", "formation_energy_with_spin_orbit_eV_per_atom": -1.336, "band_gap_with_spin_orbit_eV": 0.0, "states_at_fermi_level_with_spin_orbit_per_eV_per_atom": 0.52, "dimensions_of_bonding": 3, "is_polar": false, "nearest_neighbours_Å": {"Sc–Se": 2.75, "Sc–Sb": 2.9, "Sc–Bi": 2.95}, "neighbours": {"Sc1": "3 Se (1 at 2.75 and 2 at 2.76 Å) and 3 Bi at 2.96 Å", "Sc2": "3 Se (2 at 2.77 and 1 at 2.81 Å), 1 Sb at 2.90 Å and 2 Bi at 2.96 Å", "Sc3": "3 Se (1 at 2.78 and 2 at 2.82 Å), 2 Sb at 2.90 Å and 1 Bi at 2.95 Å", "Bi": "6 Sc (1 at 2.95 and 5 at 2.96 Å) [octahedron, angles 86 to 95°]", "Sb": "6 Sc at 2.90 Å [octahedron, angles 86 to 94°]", "Se1 and Se2": "6 Sc at 2.75 to 2.82 Å [SeSc₆ octahedron, angles 87 to 93°]"}, "shortest_distances_of_other_pairs_Å": {"Sc–Sc": 3.79, "Bi–Bi": 4.0}, "lowest_mixture_of_other_formulas": [{"formula": "ScBi", "space_group": "P6_3/mmc", "share_of_atoms": 0.333, "formation_energy_eV_per_atom": -0.85, "structure_is_from": "our own calculations"}, {"formula": "ScSe", "space_group": "P6_3/mmc", "share_of_atoms": 0.333, "formation_energy_eV_per_atom": -1.836, "structure_is_by_analogy": true}, {"formula": "Sc2SbSe", "space_group": "Pnma", "share_of_atoms": 0.333, "formation_energy_eV_per_atom": -1.494, "structure_is_by_analogy": true}], "energy_above_that_mixture_meV_per_atom": 49}, "notes_on_the_results": {"notes": ["Through its 3 Se, each Sc shares edges with 3 Sc, and corners with 9 Sc (Sc–Se–Sc 91 to 180°). That count leaves out Bi and Sb.", "The formation energy is relative to hcp Sc (ferromagnetic in r²SCAN, unlike the real metal; the moments lower that metal by about 40 meV per Sc atom), rhombohedral Bi, rhombohedral Sb and trigonal Se.", "The ScSe in the mixture lies 33 meV per atom below a measured form, which is in space group Fm-3m (COD 1537916).", "No lower state came from starting with parallel or opposed spins."]}, "run_times": {"relaxation_and_ground_state": ["The learned potential PET-MAD, first guess at the structure, which DFT may not use (12 atoms): 15 s on 4 vCPUs (AMD EPYC).", "r²SCAN single point, 2 runs (12 atoms): 10 s (135 k-points, light settings) and 11 s (36 k-points, spin-polarised) on 4 vCPUs (Intel Xeon).", "r²SCAN single point, 10 runs (12 atoms): from 8 s to 24 s (both of those: 135 k-points, spin-polarised, light settings) on 16 vCPUs, summing to 2.3 min.", "r²SCAN relaxation (12 atoms, 135 k-points, 5 steps): 16 s on 16 vCPUs (Intel Xeon).", "r²SCAN single point with band energies (12 atoms, 160 k-points, bands at 225 k-points): 10 s on 16 vCPUs (AMD EPYC).", "r²SCAN single point with density of states (12 atoms, 80 k-points, 640-point k-mesh for the density of states): 10 s on 16 vCPUs (AMD EPYC).", "r²SCAN+SOC single point with density of states (12 atoms, 80 k-points, 640-point k-mesh for the density of states): 4.1 min on 16 vCPUs (Intel Xeon).", "Together these used 1.9 vCPU-hours."]}}